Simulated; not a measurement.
{"film": "TiN", "face": "TiN(100)", "precursor": "TiBr4", "co_reactants": ["N2H4"], "about": "A calculated cycle of thermal atomic layer deposition (ALD), in growth on one face of the film itself, so it says nothing of nucleation on another material. Its values are calculated, and use a measurement only where they say so. The precursor and the process may never have been tried, and volatility wasn't calculated. * marks an adsorbed species, (g) a gas and (s) a solid. Formulas show which atoms are joined, and no multiple bonds.", "caveat": "In rev-vdW-DF2's tests of this slab with Cl, CO and an adatom, a finer k-mesh than the energies' moved an energy of adsorption by up to 0.03 eV (1.4%), a wider cell (where the site was the same) by 0.010 eV (0.5%), and more held layers by 0.12 eV (6.2%), where the percentages are of those energies' mean size. Its low work function can bring the program's warning of density in the vacuum, but 7.5 Å more vacuum moved the energies of NH₃, NH₂ and Br by under 0.001 eV (0.1% of their binding). Vibrations are taken on a rigid slab, so by the reduced mass the stretch of a bond to one of its N, other than H's, can be a quarter or more too low.", "series": ["Thermal ALD on TiN(100) with N2H4, in which the metal's precursor changes", "Thermal ALD on TiN(100) from TiBr4, in which the co-reactant changes", "Thermal ALD from TiBr4 and N2H4, in which the film or its face changes"], "conditions": "TiBr4 at 10 Pa for 2 s, then N2H4 at 100 Pa for 10 s, each followed by 5 s in vacuum.", "method": {"slab": "The slab was cut from the crystal at rev-vdW-DF2's lattice (a = 4.230 Å), and is 6.4 Å thick, with its lowest 50% of atoms held and N and Ti outermost. In rev-vdW-DF2 it had the lowest surface energy of 6 endings with the film's own formula, of 6 low-index faces that aren't polar, each in its smallest cell.", "dft": "Plane-wave PAW DFT in our DFT code. Each adsorbed fragment and each step was calculated alone on a slab about 11 to 14 Å wide. Learned potentials proposed poses and paths, and rev-vdW-DF2 gave the structures and the adsorbates' harmonic vibrations. r²SCAN+rVV10, optB88-vdW and RPBE are single points on those. optB88-vdW is close kin to rev-vdW-DF2, so their agreement shows little. RPBE has no dispersion, and can leave a molecule unbound on those structures, which acts as a false barrier to its landing, so its kinetics means little for bulky precursors.", "network": "The steps were listed by rule: the loss of each ligand, the scissions of small fragments, chosen transfers of H and of ligands, and the ways to volatile products. A step outside that list may be faster. A metal complex or silane that any of our cycles doses is taken only in the pose in which it lands, even where a step makes it on the face. Some have a form that is lower by 0.2 to about 2 eV, so such a step can be far too slow. On a nitride the metal can also take one NH3, or a fragment of it, which may have fewer H as ligands leave. It keeps that while its other ligands leave in one assumed order. The metal and its N then join a nitride as at a kink, bare or with one adsorbed O, or in the further run with one halogen, and nitrides can grow in every run. No N bridges two adsorbed metal atoms, and the slab's own N can be bonded to, but leaves only by way of the solid. An amine or a hydrazine gives the metal N only by breaking on the face. For crowding, species with only N, H and the metal count as a co-reactant's, whichever reactant brought their N.", "rates": "Harmonic transition-state theory, on the adsorbates' own modes less a saddle's lowest, with those under 50 cm⁻¹ raised to that, and ideal gases with their full entropy. There's no tunnelling, and equivalent paths count once. Diffusion and a molecule's landing in its adsorbed state are assumed to have no barrier. An atom joins or leaves a solid, with no barrier, as a bare adatom. On a flat face a lone one usually lies well above the solid, so the last ligand may leave more easily at a real step or island. A metal atom can also do so with one of the face's O, as at a kink, and in a further run with one halogen. Either can give etching, which may or may not be real. Where DFT's layers of a compound film's own elements, or of Al or Zn, gather into islands, atoms also pass straight between those and the solids, which can speed etching as well as growth, though a step's values are a lone adatom's. Other atoms first have to leave theirs.", "simulation": "Our own mean-field rate equations, with 15 sites a nm² and nothing fitted to measurements, ran from the clean face for up to 100 cycles. Residues can go on building up for thousands, so even a growth that isn't marked as still changing may later fall, or stop. By-products never return, one with a metal, Si or B but no C or H leaves no faster than its vapour pressure in that functional allows (where it isn't also a reactant, and the calculated solids and 100 Pa of O2 can make it up; RPBE's is often many powers of ten above the others', and can give false etching), and the face keeps its structure. In a cycle, residues stay on top and block the face, and a solid that their chemical potentials favour is only noted. The precursor was also run by itself, on the steps that all its cycles on this face share, and once more with its metal's carbides, nitrides, oxides and phosphides free to grow and one atomic layer of the film within reach. Any carbon of its own can also become graphite, with no barrier, in a third such run, and in no other. In those three its own O, and its N except on a nitride, are crowded as its other fragments are. No other solid has a surface of its own, so the model can miss the growth of an oxide that ends a real window. The cycles ended sooner only where they repeated exactly, or were very slow to integrate. Any others are marked as still changing if their deposit varied by over 5% plus 0.005 atoms a nm² in the last 30, unless they swing. A swing's mean can depend on the time steps. The metal and each calculated compound of the film's two elements can grow, with no barrier to nucleation or to mixing, though a bare metal atom reaches a compound only through its pure solid, and one atomic layer of the earlier film can react in each cycle, or in the whole of a reactant's run by itself. Many windows rest on that depth. Bare foreign adatoms that are under 1e-20 a site name no solid, unless the face also holds islands of them, or bare carbon chains.", "crowding": "A fragment's binding weakens as in DFT's layers of it, or of one with the same two or more atoms other than H, and steeply beyond the densest, which a small cell can make too sharp for a large ligand. Any other, and NH3, is raised by the layer's spreading pressure times its van der Waals footprint, and if it's volatile by at most its binding. Any attraction in DFT's layers is left out, unless single atoms gather into islands. A gas with a calculated vapour pressure counts as volatile above 1e-4 Pa, a sharp switch that can itself start or stop the growth. Only this cycle's own layers lend their curves, so another cycle on this face may crowd the same fragment differently. A molecule that may lie on top of the layer takes almost no room, so one that evaporates slowly can pile up past a layer. A metal complex's saddle is raised as its reactants are, and any other by the mean of its two sides. There are no hydrogen bonds between unlike species, so NH3 and H2O are hindered too much. In 5678 of our rev-vdW-DF2 calculations of a fragment or a saddle in a layer of another, made after this rule was chosen, the mean rise was 0.52 eV, and 0.80 eV by this rule, whose mean error was 0.50 eV (77% of the rises' mean size). 40% of those layers were of O, CO, Cl or F, and 75% on pure metals. A full layer can jam, since a step's products need their whole size in it, which can give a false lack of growth. Growth can be very sensitive to those sizes: making one residue 7% smaller cut one cycle's a hundredfold, and giving fragments that differ only in H their own sizes, in place of one, moved some onsets by over 200 K, in several functionals alike. The model also assumes that H crowds only H, that bare metal atoms crowd only each other, that a co-reactant's own O, N, halogen, Si, B, Al or Zn species crowd only each other (but for O beside a halide or oxide precursor), and that all the rest crowd each other. In DFT's layers those groups do crowd each other. The assumption stands in for a real layer's defects and for reactions on top of it, so the groups' amounts can add up to more than a real face holds. One further run has a single group."}, "checks_against_measurements": ["This model missed our pass mark against published processes (70% of each outcome right, and temperatures within 50 K, better than guessing their median and 75% in order). So did an earlier version, whose cases guided its changes. It ran at its own doses, on flat faces, and is fitted to no case, but wasn't built blind to any. Growth counted, self-limited or not, at any temperature that the paper tried, unless one foreign solid stayed favoured. The figures are rev-vdW-DF2's. Its new cases are too few for a pass. Of 6 processes that grew the metal, it grew it in 3, but all of those are just old cases with one more dose. In 6 that grew an oxide or a nitride, it grew no metal, but nothing else either. For 7 precursors, its temperatures of decomposition were a mean 219 K from the published ones (42% of the absolute temperature; +162 K with its sign), or 120 K (23%; +40 K) if their carbon can become graphite, against 85 K for guessing their median. Many of the published ones are only upper bounds, and one is disputed. On the old cases, which are no test of the changes, it grew the metal in 19 of the 24 that did (RPBE in 4, and rev-vdW-DF2 in 2 if every adsorbate crowds every other), and wrongly in 3 of the 11 that didn't. It was off by 78 K (16%; +58 K) in 18 lowest reported temperatures of growth, against 47 K for guessing, and by 267 K (50%; +255 K) in 8 of decomposition, or 126 K (24%; +37 K) with graphite, against 86 K. Temperatures outside 50 to 650 °C count as those ends, and without graphite 9 of the 15 precursors didn't decompose below 650 °C. Most of the processes that grew the metal burn the ligands of Ru, Rh or Ir, and none confirms the model's growth from a chloride, or of a silicide or an aluminide.", "The model also missed our pass mark on published processes for Co, Cu, Ni, Pt, W and four nitrides, with no silicide or aluminide among them. They were listed beforehand, but the model was then changed after runs on closely related cycles, and a few weren't calculated. In rev-vdW-DF2 it grew the metal in 13 of 15 that did (7 if every adsorbate crowds every other, and 4 in RPBE), though two of those were only a Cu precursor's own decomposition. The count stayed at 13 until more of nitrogen's steps were added, which made it 14, but that came after these results had been seen, so the gain is no test. It grew the metal in just 2 of 12 more that had been set aside as poorer tests. It grew a conducting nitride in 2 of 10 that did, and only from 450 °C. Of 28 that gave an oxide, another nitride or nothing, it wrongly grew the conductor in 11 (4 with that crowding), and nothing in 14. With O₂ or O₃ as the only co-reactant, all 12 processes of Co, Cu, Ni and W really gave oxides, but it gave the metal in 7. It was off by a mean 122 K (23% of the absolute temperature; +89 K with its sign) in 11 lowest reported temperatures of growth, most of all on the nitrides, against 79 K for guessing their median. In 11 temperatures of decomposition, many only bounds and none on Cu or Ni, it was off by 264 K (51%; +264 K), or 135 K (26%; +84 K) with graphite, against 66 K. Those figures count as 650 °C the 2 that didn't grow below that, and the 7 that didn't decompose (1 with graphite).", "Against the tabulated enthalpies of 26 whole reactions of 12 precursors (halides, carbonyls and RuO₄), for each molecule of precursor, the mean absolute error was 1.57 eV (47% of the mean size) in rev-vdW-DF2, 1.59 (47%) in r²SCAN+rVV10, 1.94 (57%) in optB88-vdW and 1.76 (52%) in RPBE. Every one was too far uphill in every method, so the methods' spread doesn't show this error. VASP repeated three of them in all but RPBE, and was a further 0.05 to 0.36 eV uphill (2% to 13% of the error). In rev-vdW-DF2, 93 differences between them of over 0.3 eV (5.1 on average) were 15% off, and 95% had the right sign. So rev-vdW-DF2 missed our pass mark (0.5 eV and 15%). For 3 that burn two precursors' ligands, the mean absolute error was 5.53 eV (8.9% of the mean size) in rev-vdW-DF2, 4.46 (7.1%) in r²SCAN+rVV10, 5.67 (9.1%) in optB88-vdW and 4.88 (7.8%) in RPBE. So rev-vdW-DF2 missed our pass mark (the same).", "Against 15 barriers of small molecules on Ru, Rh, Ir and NiAl, derived from measurements (three are those of functionals that match molecular beams, one of them RPBE), the mean absolute error was 0.41 eV (46% of the mean size) in rev-vdW-DF2, 0.50 (55%) in r²SCAN+rVV10, 0.35 (39%) in optB88-vdW and 0.16 (18%) in RPBE. On average rev-vdW-DF2 put the 7 from the gas 0.56 eV (77%) too low, the 5 splittings on the surface 0.29 eV (31%) too low and the 3 recombinations 0.28 eV (22%) too high. In rev-vdW-DF2, 29 differences between them of over 0.2 eV (0.87 on average) were 58% off, and 86% had the right sign. So rev-vdW-DF2 missed our pass mark (0.2 eV and 25%, with differences under 50% off and 85% right in sign). RPBE met it. Trends between faces are barely tested. No measured case had a halogen, a precursor or a large ligand, or was on Mo or a silicide.", "Against 9 binding energies of H, O and small molecules on Ru, Rh and Ir, derived from measurements, the mean absolute error was 0.33 eV (29% of the mean size) in rev-vdW-DF2, 0.49 (43%) in r²SCAN+rVV10, 0.33 (29%) in optB88-vdW and 0.29 (25%) in RPBE. In rev-vdW-DF2, all of them were too strong. RPBE's error is mostly that of NH₃ and two alkanes, which it binds too weakly or not at all. In rev-vdW-DF2, 7 differences between them of over 0.2 eV (0.61 on average) were 25% off, and 100% had the right sign. So rev-vdW-DF2 missed our pass mark (0.2 eV and 25%, with differences under 50% off and 85% right in sign). Trends between faces are barely tested. No measured case had a halogen, a precursor or a large ligand, or was on Mo or a compound."], "this_network": {"fragments": 51, "steps": {"with a saddle": 91, "with no saddle on their lowest proposed path": 3, "with an estimated top": 15, "dropped, since a fragment of theirs falls apart by itself": 2, "left out for want of a value": 2}, "layers": 7, "left_out": ["Ti(NH2)Br4* + H* → Ti(NH2)Br3* + HBr*", "Ti(NH)Br4* + H* → Ti(NH)Br3* + HBr*"]}, "how_steps_are_given": "Each functional's list is the reaction energy and the barrier (electronic, in eV), and log10 of the rate constant per second at 200, 300 and 400 °C. All are for the bare face, and count from reactants that lie apart, so crowding changes them. A rate is the constant times each reactant's coverage, and a landing's is for one site at its dose's pressure. The bonds and the prefactor are rev-vdW-DF2's, and the prefactor goes with the electronic barrier at 300 °C. The lists of fastest steps rank only scissions, chosen transfers and desorption, and not additions or most other reverse steps, which may be faster.", "cycle": {"simulation": "rev-vdW-DF2's at 475 °C", "outcome": "self-limited growth", "its last cycle's balance for each Ti atom, to two figures, without traces but with side reactions, which an endless supply of gas can make huge": "2.1 TiBr4(g) + 1.8e+07 N2H4(g) → TiN(s) + 1.1 TiBr3(g) + 69000 NHNH(g) + 1.1 H2(g) + 5.8e+06 N2(g) + 5.1 HBr(g) + 2.3e+07 NH3(g)", "route": "One closed route along that cycle's net flows, for one unit of TiN. Others run beside it, so its net reaction needn't be the balance.", "net": {"reaction": "TiBr4(g) + 7/4 N2H4(g) → TiN(s) + 3/4 N2(g) + 4 HBr(g) + NH3(g)", "electronic energy, and free energy at 200, 300 and 400 °C with each gas at 1 bar, in eV": {"rev-vdW-DF2": [-0.14, -2.53, -2.91, -3.29], "r²SCAN+rVV10": [0.0, -2.39, -2.77, -3.15], "optB88-vdW": [-0.07, -2.46, -2.84, -3.21], "RPBE": [0.21, -2.18, -2.56, -2.94]}, "agreement": "The functionals agree on the sign at 300 °C, where they differ by up to 0.35 eV, or 13% of its mean size."}, "doses": [{"dose": "TiBr4", "sum": "TiBr4(g) → TiBr4*", "steps": [{"step": "TiBr4(g) → TiBr4*", "rev-vdW-DF2": [-3.78, 0.0, 3.6, 3.6, 3.5], "r²SCAN+rVV10": [-4.34, 0.0, 3.6, 3.6, 3.5], "optB88-vdW": [-3.94, 0.0, 3.6, 3.6, 3.5], "RPBE": [-1.94, 0.0, 3.6, 3.6, 3.5]}]}, {"dose": "N2H4", "sum": "TiBr4* + 7/4 N2H4(g) → TiN(s) + 3/4 N2(g) + 4 HBr(g) + NH3(g)", "steps": [{"step": "TiBr4* → TiBr3* + Br*", "rev-vdW-DF2": [0.78, 0.98, 2.6, 4.5, 5.7], "r²SCAN+rVV10": [0.65, 1.04, 2.0, 3.9, 5.3], "optB88-vdW": [0.74, 0.96, 2.9, 4.7, 5.9], "RPBE": [0.48, 0.89, 3.6, 5.3, 6.4], "bonds_at_the_saddle": "Ti–Br 4.06 Å", "log10_prefactor": 13.1}, {"step": "N2H4(g) → N2H4*", "times": "7/4", "rev-vdW-DF2": [-1.09, 0.0, 5.2, 5.1, 5.1], "r²SCAN+rVV10": [-1.19, 0.0, 5.2, 5.1, 5.1], "optB88-vdW": [-1.13, 0.0, 5.2, 5.1, 5.1], "RPBE": [-0.27, 0.0, 3.2, 2.9, 2.8]}, {"step": "N2H4* → NH2NH* + H*", "times": "7/4", "rev-vdW-DF2": [0.39, 0.71, 6.4, 7.4, 8.2], "r²SCAN+rVV10": [0.16, 0.67, 6.7, 7.7, 8.4], "optB88-vdW": [0.26, 0.73, 6.1, 7.2, 8.0], "RPBE": [0.3, 0.76, 5.8, 7.0, 7.8], "bonds_at_the_saddle": "N–H 1.45 Å", "log10_prefactor": 13.6}, {"step": "NH2NH* → NHNH* + H*", "times": "3/4", "rev-vdW-DF2": [0.51, 1.06, 2.6, 4.4, 5.6], "r²SCAN+rVV10": [0.44, 1.13, 2.0, 3.8, 5.1], "optB88-vdW": [0.43, 1.13, 1.9, 3.8, 5.1], "RPBE": [0.51, 1.18, 1.5, 3.4, 4.7], "bonds_at_the_saddle": "N–H 1.39 Å", "log10_prefactor": 13.7}, {"step": "NH2NH* → NH2* + NH*", "rev-vdW-DF2": [-0.65, 0.89, 4.9, 6.4, 7.5], "r²SCAN+rVV10": [-0.89, 0.86, 5.2, 6.7, 7.8], "optB88-vdW": [-0.81, 0.81, 5.8, 7.2, 8.2], "RPBE": [-0.97, 0.84, 5.4, 6.9, 7.9], "bonds_at_the_saddle": "N–N 1.97 Å", "log10_prefactor": 14.3}, {"step": "NHNH* → NHN* + H*", "times": "3/4", "rev-vdW-DF2": [0.93, 1.52, -1.9, 0.7, 2.5], "r²SCAN+rVV10": [0.83, 1.52, -2.0, 0.6, 2.5], "optB88-vdW": [0.84, 1.57, -2.5, 0.2, 2.1], "RPBE": [0.88, 1.58, -2.6, 0.1, 2.0], "bonds_at_the_saddle": "N–H 1.36 Å", "log10_prefactor": 14.0}, {"step": "NHN* → N2* + H*", "times": "3/4", "rev-vdW-DF2": [-0.43, 0.59, 8.0, 9.0, 9.7], "r²SCAN+rVV10": [-0.47, 0.68, 7.0, 8.1, 9.0], "optB88-vdW": [-0.49, 0.61, 7.8, 8.8, 9.5], "RPBE": [-0.68, 0.45, 9.4, 10.2, 10.7], "bonds_at_the_saddle": "N–H 1.10 Å", "log10_prefactor": 14.1}, {"step": "N2* → N2(g)", "times": "3/4", "rev-vdW-DF2": [0.47, 0.47, 10.4, 11.2, 11.6], "r²SCAN+rVV10": [0.54, 0.54, 9.7, 10.6, 11.1], "optB88-vdW": [0.52, 0.52, 9.9, 10.7, 11.3], "RPBE": [0.09, 0.09, 13.0, 13.1, 13.1], "log10_prefactor": 15.3}, {"step": "NH2* + NH* → NH3* + N*", "rev-vdW-DF2": [0.68, 0.83, 3.1, 4.5, 5.5], "r²SCAN+rVV10": [0.97, 1.08, 0.4, 2.3, 3.6], "optB88-vdW": [0.91, 1.07, 0.5, 2.4, 3.7], "RPBE": [1.06, 1.3, -1.9, 0.4, 2.0], "bonds_at_the_saddle": "N–H 1.23 Å, N–H 1.40 Å", "log10_prefactor": 11.8}, {"step": "TiBr3* + N* → TiNBr3*", "rev-vdW-DF2": [-2.46, 0.01, 11.9, 11.9, 12.0], "r²SCAN+rVV10": [-2.64, 0.08, 11.2, 11.4, 11.5], "optB88-vdW": [-2.58, 0.02, 11.8, 11.8, 11.9], "RPBE": [-2.46, 0.12, 10.8, 11.0, 11.2], "bonds_at_the_saddle": "Ti–N 2.89 Å", "log10_prefactor": 12.0}, {"step": "TiNBr3* → TiNBr2* + Br*", "rev-vdW-DF2": [0.21, 0.47, 7.6, 8.5, 9.1], "r²SCAN+rVV10": [0.21, 0.52, 7.1, 8.1, 8.7], "optB88-vdW": [0.19, 0.47, 7.7, 8.6, 9.2], "RPBE": [-0.06, 0.42, 8.2, 9.0, 9.5], "bonds_at_the_saddle": "Ti–Br 3.92 Å", "log10_prefactor": 12.7}, {"step": "TiNBr2* → TiNBr* + Br*", "rev-vdW-DF2": [1.13, 1.33, -1.4, 1.1, 2.8], "r²SCAN+rVV10": [0.99, 1.33, -1.4, 1.1, 2.8], "optB88-vdW": [1.08, 1.31, -1.2, 1.3, 3.0], "RPBE": [0.94, 1.29, -1.0, 1.4, 3.1], "bonds_at_the_saddle": "Ti–Br 4.27 Å", "log10_prefactor": 12.8}, {"step": "TiNBr* → TiN* + Br*", "rev-vdW-DF2": [1.02, 1.04, 1.2, 3.2, 4.5], "r²SCAN+rVV10": [1.19, 1.23, -0.8, 1.5, 3.1], "optB88-vdW": [1.01, 1.03, 1.3, 3.2, 4.6], "RPBE": [1.04, 1.11, 0.5, 2.5, 4.0], "bonds_at_the_saddle": "Ti–Br 4.10 Å", "log10_prefactor": 12.3}, {"step": "TiN* → TiN(s), as at a kink, with no saddle by assumption", "reaction_energy_eV": {"rev-vdW-DF2": -4.02, "r²SCAN+rVV10": -4.18, "optB88-vdW": -3.94, "RPBE": -3.71}}, {"step": "NH3* → NH3(g)", "rev-vdW-DF2": [0.86, 0.86, 7.0, 8.4, 9.3], "r²SCAN+rVV10": [0.93, 0.93, 6.2, 7.7, 8.8], "optB88-vdW": [0.89, 0.89, 6.7, 8.1, 9.1], "RPBE": [0.37, 0.37, 12.2, 12.7, 13.0], "log10_prefactor": 15.9}, {"step": "Br* + H* → HBr(g)", "times": "4", "note": "No minimum was found for HBr*, whose pieces stand for it.", "rev-vdW-DF2": [1.55, 1.55, -1.3, 1.5, 3.5], "r²SCAN+rVV10": [1.98, 1.98, -5.8, -2.2, 0.3], "optB88-vdW": [1.74, 1.74, -3.3, -0.1, 2.1], "RPBE": [1.2, 1.2, 2.5, 4.6, 6.1], "log10_prefactor": 15.2}]}]}, "competing_reactions": {"fastest_steps_of_each_reactant_and_ligand": {"TiBr4*": [{"step": "TiBr4* → TiBr3* + Br*", "values": "as above"}, {"step": "TiBr4* + H* → TiBr3* + Br* + H*", "note": "Its top isn't a converged saddle, but is held where a learned potential's was. No minimum was found for HBr*, whose pieces stand for it.", "rev-vdW-DF2": [0.78, 1.9, -6.4, -2.9, -0.4], "r²SCAN+rVV10": [0.65, 2.09, -8.5, -4.6, -1.8], "optB88-vdW": [0.74, 2.0, -7.5, -3.7, -1.1], "RPBE": [0.48, 1.84, -5.8, -2.4, 0.1], "log10_prefactor": 13.8}, {"step": "TiBr4* → TiBr4(g)", "rev-vdW-DF2": [3.78, 3.78, -21.5, -14.6, -9.8], "r²SCAN+rVV10": [4.34, 4.34, -27.4, -19.5, -14.0], "optB88-vdW": [3.94, 3.94, -23.1, -16.0, -11.0], "RPBE": [1.94, 1.94, -1.8, 1.6, 4.0], "log10_prefactor": 18.7}], "N2H4*": [{"step": "N2H4* → 2 NH2*", "rev-vdW-DF2": [-1.46, 0.41, 9.9, 10.5, 10.9], "r²SCAN+rVV10": [-1.8, 0.47, 9.2, 10.0, 10.5], "optB88-vdW": [-1.63, 0.35, 10.5, 11.0, 11.4], "RPBE": [-1.76, 0.4, 10.0, 10.6, 11.0], "bonds_at_the_saddle": "N–N 1.79 Å", "log10_prefactor": 14.1}, {"step": "N2H4* → N2H4(g)", "rev-vdW-DF2": [1.09, 1.09, 6.3, 8.1, 9.3], "r²SCAN+rVV10": [1.19, 1.19, 5.2, 7.2, 8.6], "optB88-vdW": [1.13, 1.13, 5.8, 7.7, 9.0], "RPBE": [0.27, 0.27, 13.0, 13.1, 13.1], "log10_prefactor": 17.7}, {"step": "N2H4* → NH2NH* + H*", "values": "as above"}]}, "the_precursor_alone": {"about": "One dose and purge of the precursor on the clean face at 400 °C, in rev-vdW-DF2's simulation.", "gases_given_off_less_taken_up_per_nm2": {"TiBr4(g)": -2.3, "TiBr3(g)": 0.064}, "left_on_each_nm2": {"TiBr4*": 2.2, "Br*": 0.064}, "one_of_its_routes": "TiBr4(g) → TiBr4*", "steps": [{"step": "TiBr4(g) → TiBr4*", "values": "as above"}]}, "by_thermodynamics": {"about": "Each reactant's most favourable overall reaction by itself or with the film, whatever its rate, among the calculated solids and this network's gases, by rev-vdW-DF2's free energy at 300 °C.", "TiBr4": "none", "N2H4": {"reaction": "N2H4(g) → 2 H2(g) + N2(g)", "electronic energy, and free energy at 200, 300 and 400 °C with each gas at 1 bar, in eV": {"rev-vdW-DF2": [-0.21, -1.88, -2.13, -2.38], "r²SCAN+rVV10": [-0.06, -1.73, -1.98, -2.23], "optB88-vdW": [-0.34, -2.0, -2.25, -2.51], "RPBE": [-0.4, -2.07, -2.32, -2.57]}, "agreement": "The functionals agree on the sign at 300 °C, where they differ by up to 0.34 eV, or 16% of its mean size."}}, "decomposition_in_the_gas": {"method": "Single points in Gaussian bases in our DFT code, on PBE0-D3(BJ) structures, for the single steps that a search with the learned potential OrbMol-v2 found likeliest. Saddles have transition-state theory's rates, and bonds that break without one a ceiling, from rejoining at every collision. The rates are for 10 Pa of the vapour in 100 Pa of N2, and are forward ones alone, so less is lost where the products rejoin. Surfaces, chains and routes of several steps aren't counted, and can be far faster. Against 5 measured rates of silanes' and aluminium alkyls' eliminations at high pressure, the rates were off by a mean factor of 18.1 in ωB97M-V, 19.8 in PBE0-D3(BJ) and 86.0 in r²SCAN-D4. As free-energy barriers, in ωB97M-V, 8 differences between them of over 0.2 eV (0.68 on average) were 29% off, and 100% had the right sign. So ωB97M-V missed our pass mark (tenfold, with differences under 50% off and 85% right in sign). No transition metal's rate was checked, nor the slowing at low pressure. These rates aren't in the simulation.", "TiBr4": {"fastest_at_400_°C": "TiBr4 → TiBr3 + Br", "doubts": ["Some of these results are doubtful; see the notes after them."], "log10 of a ceiling on the calculated channels' forward rate per second at 200, 300 and 400 °C": {"ωB97M-V": [-13.8, -9.1, -5.9], "PBE0-D3(BJ)": [-16.9, -11.6, -7.9], "r²SCAN-D4": [-20.5, -14.4, -10.3], "ωB97M(2)": [-18.9, -13.2, -9.3], "CCSD(T)": [-18.2, -12.6, -8.8]}, "notes_on_the_results": {"doubts": ["ωB97M-V's energy of TiBr4 → TiBr3 + Br is 44 kJ/mol below CCSD(T)'s 334 (both electronic), so the main value is unsure."]}}, "N2H4": {"fastest_at_400_°C": "N2H4 → 2 NH2", "doubts": ["The total lacks N2H4 → NHNH + H2, which has no rate but may be faster."], "log10 of a ceiling on the calculated channels' forward rate per second at 200, 300 and 400 °C": {"ωB97M-V": [-16.7, -11.6, -8.0], "PBE0-D3(BJ)": [-16.1, -11.1, -7.6], "r²SCAN-D4": [-13.5, -9.0, -5.9], "ωB97M(2)": [-16.8, -11.7, -8.1], "CCSD(T)": [-15.6, -10.7, -7.3]}}}}, "simulated_growth": {"about": "Simulated every 25 °C. Growth is the metal's atoms a nm² in the last cycle, and counts from 0.15. It's unlimited, as in chemical vapour deposition, if it's over 30 or if a dose of the precursor by itself still deposits over a quarter as much after 200 to 1,900 s of it, on the shared steps, which lack any traps or routes that this cycle's add. That deposit may then still be changing, by tenfold or more. What one reactant deposits otherwise is named at about that share, and etching is a net loss of the metal. Such rates assume an endless supply of gas. Self-limited growth needn't be saturated, since the cycle may clear the residues that stop a reactant by itself. A window is where growth is self-limited, the metal's share of the deposit is within 9 at.% of the film's, the precursor doesn't go on depositing with its residues, and no foreign solid is named. One is named only if it's favoured at the end of every dose (in unlimited growth, of the precursor's), among the elements and the incomplete set of compounds, nearly all binary, that were calculated. The face also has to hold over one atom a nm² of each of its foreign elements, even if only in whole ligands, so a solid may be favoured within a window too. Of several, the one that gains most for each of its atoms is named, though another may be more stable. All four functionals put every checked deposition from a halide, a carbonyl or RuO4 too far uphill, by about half of its enthalpy's mean size, so a lack of growth, or etching, may be false even where they agree.", "doubt": "On a nitride the model has only some of the states through which a real cycle may run, and the metal has to lose its halogens and organic ligands before it joins the film. That can decide the outcome, so a lack of growth may be false. Whether the film grows up to 400 °C in rev-vdW-DF2 is reversed if a metal atom can join or leave the film with one halogen, as at a kink.", "rev-vdW-DF2": {"outcomes": {"50 to 450 °C": "no growth of TiN", "475 to 575 °C": "self-limited growth", "600 to 650 °C": "no growth of TiN"}, "°C": [100, 150, 200, 250, 300, 350, 400], "Ti in a cycle": [0, 0, 0, 0, 0, 0, 0], "N in a cycle": [0, 0, 0, 0, 0, 0, 0], "Ti from the precursor alone": [0, 0, 0, 0, 0, 0, 0], "at_400_°C_where_the_cycles_give_no_growth": {"left_on_each_nm2": {"TiNBr3*": 1.4, "Ti(NH)Br3*": 0.53, "TiNBr2*": 0.41, "Br*": 0.11}, "most_limiting_step": "TiNBr* → TiN* + Br*, in the dose and purge of N2H4. Its barrier on the bare face is 1.04 eV. Made ten times faster both ways, it raises the growth a few cycles later from 0.0018 to 0.016, the most of 39 tried that pile up no residue. Over the last 20 of 200 more cycles the mean growth is 0.016 with that haste, and 0.0018 without."}}, "r²SCAN+rVV10": {"outcomes": {"50 to 650 °C": "no growth of TiN"}, "°C": [100, 150, 200, 250, 300, 350, 400], "Ti in a cycle": [0, 0, 0, 0, 0, 0, 0], "N in a cycle": [0, 0, 0, 0, 0, 0, 0], "Ti from the precursor alone": [0, 0, 0, 0, 0, 0, 0], "at_400_°C_where_the_cycles_give_no_growth": {"left_on_each_nm2": {"TiNBr3*": 2.3, "Br*": 0.072}, "most_limiting_step": "TiNBr* → TiN* + Br*, in the dose and purge of N2H4. Its barrier on the bare face is 1.23 eV. Made ten times faster both ways, it raises the growth a few cycles later from 5.6e-06 to 5.5e-05, the most of 3 tried that pile up no residue. Over the last 20 of 200 more cycles the mean growth is 5.3e-05 with that haste, and 5.8e-06 without."}}, "optB88-vdW": {"outcomes": {"50 to 450 °C": "no growth of TiN", "475 to 575 °C": "self-limited growth", "600 to 650 °C": "no growth of TiN"}, "°C": [100, 150, 200, 250, 300, 350, 400], "Ti in a cycle": [0, 0, 0, 0, 0, 0, 0], "N in a cycle": [0, 0, 0, 0, 0, 0, 0], "Ti from the precursor alone": [0, 0, 0, 0, 0, 0, 0], "at_400_°C_where_the_cycles_give_no_growth": {"left_on_each_nm2": {"TiNBr3*": 2.1, "TiNBr2*": 0.24, "Br*": 0.1}, "most_limiting_step": "TiNBr* → TiN* + Br*, in the dose and purge of N2H4. Its barrier on the bare face is 1.03 eV. Made ten times faster both ways, it raises the growth a few cycles later from 0.00089 to 0.008, the most of 36 tried that pile up no residue. Over the last 20 of 200 more cycles the mean growth is 0.008 with that haste, and 0.00089 without."}}, "RPBE": {"outcomes": {"50 to 650 °C": "no growth of TiN"}, "°C": [100, 150, 200, 250, 300, 350, 400], "Ti in a cycle": [0, 0, 0, 0, 0, 0, 0.0051], "N in a cycle": [0, 0, 0, 0, 0, 0, 0.0051], "Ti from the precursor alone": [0, 0, 0, 0, 0, 0, 0], "at_400_°C_where_the_cycles_give_no_growth": {"left_on_each_nm2": {"Br*": 1.1, "NH*": 0.15, "TiNBr2*": 0.098}}}, "rev-vdW-DF2, if every adsorbate crowds every other": {"50 to 425 °C": "no growth of TiN", "450 to 575 °C": "self-limited growth", "600 to 650 °C": "no growth of TiN"}, "rev-vdW-DF2, if a metal atom can join or leave the film with one halogen, as at a kink": {"50 to 300 °C": "no growth of TiN", "325 to 575 °C": "self-limited growth", "600 to 650 °C": "no growth of TiN"}}, "one_simulated_cycle": {"about": "Cycle 11 of rev-vdW-DF2's simulation at 475 °C, on each nm². Only the largest amounts are given.", "doses": [{"dose": "TiBr4", "gases_given_off_less_taken_up": {"TiBr4(g)": -0.93, "TiBr3(g)": 0.48, "HBr(g)": 0.016}, "left_after_its_purge": {"TiNBr3*": 1.7, "TiBr4*": 0.46, "Br*": 0.34, "TiNBr2*": 0.058}, "change_in_solids": {}}, {"dose": "N2H4", "gases_given_off_less_taken_up": {"NH3(g)": 10000000, "N2H4(g)": -7700000, "N2(g)": 2600000, "NHNH(g)": 30000, "HBr(g)": 2.2, "H2(g)": 0.51, "TiBr4(g)": 0.013}, "left_after_its_purge": {"TiNBr3*": 1.2, "TiNBr2*": 0.55, "Br*": 0.36}, "change_in_solids": {"TiN(s)": 0.44}}]}, "simulated_window_up_to_400_°C": {"rev-vdW-DF2": "none", "r²SCAN+rVV10": "none", "optB88-vdW": "none", "RPBE": "none", "agreement": "No functional has one.", "rev-vdW-DF2, if every adsorbate crowds every other": "none", "rev-vdW-DF2, if the steps whose tops weren't found have no barrier": "none", "rev-vdW-DF2, if a metal atom can join or leave the film with one halogen, as at a kink": "325 to 400 °C"}}